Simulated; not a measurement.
{"formula": "ScZn2Ge", "space_group": "P4/mmm", "property": "electric field gradients and quadrupole couplings", "method": {"name": "r²SCAN", "program": "dft", "known_error": "In our tests on 74 crystals, 83 quadrupole couplings of various elements lay typically 10% from the measured ones, and within 25% four times in five, though small ones can be far off."}, "notes": ["The gradients are for atoms at rest. Vzz is the tensor's principal value of largest size. A coupling is the size of eQVzz/h, for the isotope's tabulated quadrupole moment Q (Stone, IAEA, INDC(NDS)-0833, 2021)."], "caution": "Some of these results are doubtful; see the notes after them.", "structure": {"cell": {"a": 3.941, "c": 4.203}, "sites": [["Sc", "1a", 0, 0, 0], ["Zn", "2e", 0, 0.5, 0.5], ["Ge", "1c", 0.5, 0.5, 0]], "relaxed_in": "r²SCAN", "starting_structure": "a calculated one from the Alexandria database"}, "values": {"sites": {"Sc": {"Vzz_1e21_V_per_m2": 0.47, "asymmetry": 0.0, "Vzz_axis": "along c", "isotope": "45Sc", "quadrupole_coupling_size_MHz": 2.48, "highest_NQR_line_MHz": 0.531}, "Zn": {"Vzz_1e21_V_per_m2": -2.76, "asymmetry": 0.94, "isotope": "67Zn", "quadrupole_coupling_size_MHz": 8.13, "highest_NQR_line_MHz": 2.17}, "Ge": {"Vzz_1e21_V_per_m2": 14.5, "asymmetry": 0.0, "isotope": "73Ge", "quadrupole_coupling_size_MHz": 68.6, "highest_NQR_line_MHz": 11.4}}}, "ground_state": {"method": "r²SCAN", "program": "dft", "energy_above_hull_meV_per_atom": 37, "magnetic_order": "none"}, "notes_on_the_results": {"notes": ["At Zn and Ge, a coarser mesh of k-points may change the gradient by up to a quarter, or by 0.04 × 10²¹ V/m² where it is small.", "Where the asymmetry is near 1, Vzz's sign and axis say little."]}, "run_times": {"this_property": ["r²SCAN single point with electric field gradients (4 atoms, 14,896 k-points): 17 s on 16 vCPUs (AMD EPYC).", "r²SCAN single point with electric field gradients (4 atoms, 5,850 k-points): 32 s on 4 vCPUs (Intel Xeon).", "Together these used 6.7 vCPU-minutes."]}}